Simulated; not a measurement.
{"formula": "C11H11N3", "space_group": "C2", "property": "spin–orbit splittings at the band edges", "method": {"name": "r²SCAN with spin–orbit coupling", "program": "dft", "known_error": "In our tests on 11 semiconductors with no atom heavier than tellurium, r²SCAN's split-off energies were typically 5% under the measured ones (in Carrier and Wei, arXiv:cond-mat/0403409), while its gaps are usually too narrow, and its spin splittings have had only one test against measurement (Sakano et al., arXiv:1205.3005)."}, "notes": ["The bands, and so the gap, were made self-consistent with spin–orbit coupling, with no atom moved.", "Coordinates of k are in the reciprocal axes of the conventional cell.", "The remaining notes are on the crystal's structure and ground state.", "In a crystal of molecules, the gap in r²SCAN+rVV10 was typically 35 to 45% narrower than by G₀W₀ in our tests."], "values": {"r²SCAN_gap_without_the_coupling_eV": 2.18, "r²SCAN_gap_with_the_coupling_eV": 2.18, "valence_top_at": "Γ", "conduction_bottom_at": "zone-boundary point k = (1, 0, 0)", "valence_spin_splitting_meV": 0, "valence_spin_splitting_coefficient_α_eV_Å": "under 0.05", "conduction_spin_splitting_meV": 0, "conduction_spin_splitting_coefficient_α_eV_Å": "under 0.05"}, "structure": {"cell": {"a": 17.85, "b": 5.444, "c": 11.28, "beta": 124.52}, "sites": [["C", "4c", 0.0813, 0, 0.4228], ["C", "4c", 0.0841, 0.0491, 0.3035], ["C", "4c", 0.0892, 0.4671, 0.7887], ["C", "4c", 0.1202, 0.1626, 0.5376], ["C", "4c", 0.1283, 0.2648, 0.3019], ["C", "4c", 0.1423, 0.6776, 0.831], ["C", "4c", 0.1478, 0.5253, 0.0217], ["C", "4c", 0.1612, 0.484, 0.1572], ["C", "4c", 0.1628, 0.3764, 0.5363], ["C", "4c", 0.167, 0.4255, 0.4193], ["C", "4c", 0.1792, 0.7152, 0.9777], ["H", "4c", 0.0241, 0.7307, 0.1939], ["H", "4c", 0.0479, 0.8341, 0.4235], ["H", "4c", 0.0617, 0.9238, 0.1179], ["H", "4c", 0.0477, 0.3787, 0.6851], ["H", "4c", 0.0626, 0.222, 0.9071], ["H", "4c", 0.1172, 0.1224, 0.6289], ["H", "4c", 0.1527, 0.7902, 0.7628], ["H", "4c", 0.1932, 0.5036, 0.6261], ["H", "4c", 0.2029, 0.6205, 0.2405], ["H", "4c", 0.2004, 0.592, 0.4196], ["H", "4c", 0.2228, 0.8637, 0.045], ["N", "4c", 0.0396, 0.9034, 0.1824], ["N", "4c", 0.0932, 0.3772, 0.9045], ["N", "4c", 0.1238, 0.2989, 0.1758]], "relaxed_in": "r²SCAN+rVV10", "starting_structure": "a measured one from the Crystallography Open Database"}, "ground_state": {"method": "r²SCAN+rVV10", "program": "dft", "energy_above_hull_meV_per_atom": 181, "magnetic_order": "none"}, "notes_on_the_results": {"notes": ["Without the coupling, neither edge is a threefold level that lies clear of the other bands, so no split-off energy is given.", "Spins at the valence edge: the band's two branches lie within 1 meV of each other. Near Γ they have no splitting that is linear in k, or one with a coefficient under 0.05 eV Å.", "Spins at the conduction edge: the band's two branches lie within 1 meV of each other. Near the zone-boundary point k = (1, 0, 0) they have no splitting that is linear in k, or one with a coefficient under 0.05 eV Å."]}, "run_times": {"this_property": ["r²SCAN single point, 2 runs (50 atoms): 14 s (24 k-points) and 21 s (108 k-points) on 16 vCPUs.", "r²SCAN single point with band energies, 3 runs (50 atoms, 24 k-points): from 10 s (bands at 11 k-points) to 45 s (bands at 75 k-points) on 16 vCPUs, summing to 71 s.", "r²SCAN+SOC single point with band energies (50 atoms, 24 k-points, with a search for the band edges over many further k-points): 70 s on 16 vCPUs (AMD EPYC).", "Together these used 47 vCPU-minutes."]}}